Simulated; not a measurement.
{"formula": "Ce2Te4O11", "space_group": "C2/c", "property": "effective masses", "method": {"name": "r²SCAN+U without spin–orbit coupling or phonons, as the bare bands' conductivity masses, averaged over each edge's carriers at 300 K", "program": "The DFT code and BoltzTraP2 26.3.1"}, "notes": ["A carrier's mass is the harmonic mean over directions.", "The distance to the next band is the least at one k-point, among the states within 0.1 eV of the edge.", "A density-of-states mass is that of one band with both spins which would hold as many carriers.", "Spin–orbit coupling on its heavy atoms can change the masses markedly.", "The moments are held in their order, which a real crystal may have lost at 300 K. Another order, even of nearly the same energy, can halve or double a heavy mass.", "Values are capped at 50 mₑ. A heavier mass is only rough, and the interpolation's noise can make it far too light.", "These masses can depend strongly on the U, and with the same U two codes differed by a quarter in one of our tests. Real carriers in such a crystal may hop as small polarons, which are left out.", "Coordinates of k are in the reciprocal axes of the conventional cell.", "The remaining notes are on the crystal's structure and ground state.", "In our tests on UO₂, CeO₂ and CeF₃, the gap in r²SCAN+U was about 1 to 3 eV too narrow (against the measured gaps in Chen and Kaltsoyannis, J. Phys. Chem. C 126, 11426, 2022; Lukens et al., Chemical Science, 2023; and Itoh et al., Journal of Luminescence, 2009).", "r²SCAN+U can choose the wrong magnetic order, or give one to a crystal that really has none."], "caution": "Some of these results are doubtful; see the notes after them.", "values": {"electron_mass_mₑ": 2.5, "electron_masses_by_direction_mₑ": {"at 12° from c": 1.3, "along b": 3.7, "at 12° from the normal to the bc plane": 5.2}, "electron_density_of_states_mass_mₑ": 3.1, "effective_density_of_conduction_states_at_300_K_per_cm3": 1.4e+20, "conduction_bottom_at": "near k = (1, 0.4, 0)", "distance_to_the_next_conduction_band_of_its_spin_eV": 0.0, "distance_to_the_conduction_bottom_of_the_other_spin_eV": 0.06, "hole_mass_mₑ": "over 50", "hole_masses_by_direction_mₑ": {"along b": "over 50", "along a": "over 50", "normal to the ab plane": "over 50"}, "hole_density_of_states_mass_mₑ": 16, "effective_density_of_valence_states_at_300_K_per_cm3": 1.5e+21, "valence_top_at": "Γ", "distance_to_the_next_valence_band_of_its_spin_eV": 0.0, "distance_to_the_valence_top_of_the_other_spin_eV": 2.33}, "structure": {"cell": {"a": 12.784, "b": 5.29, "c": 16.475, "beta": 105.34}, "sites": [["Ce", "8f", 0.1182, 0.2467, 0.0376], ["Te", "8f", 0.1186, 0.2267, 0.7014], ["Te", "8f", 0.1315, 0.2194, 0.3724], ["O", "4e", 0, 0.6522, 0.25], ["O", "8f", 0.0262, 0.0932, 0.6018], ["O", "8f", 0.0751, 0.3773, 0.4536], ["O", "8f", 0.1437, 0.4494, 0.1705], ["O", "8f", 0.2058, 0.042, 0.9414], ["O", "8f", 0.2517, 0.4268, 0.3722]], "relaxed_in": "r²SCAN+U (U = 1 eV on Ce)", "starting_structure": "a measured one from the Crystallography Open Database"}, "ground_state": {"method": "r²SCAN+U", "program": "dft", "energy_above_hull_meV_per_atom": 0, "magnetic_order": "ferromagnetic", "kind_of_order_is_decided_in_this_method": false}, "notes_on_the_results": {"notes": ["Holes, whose edge lies at Γ: 56 mₑ along b, 71 along a and 2100 normal to the ab plane, with a harmonic mean of 93. Their density-of-states mass, that of one band with both spins which would hold as many carriers as all their valleys do, is 15.5 mₑ. Two bands of one spin meet at the edge, to within 5 meV. The other spin's edge lies about 2.33 eV lower.", "The gap of these bands, 1.49 eV, is well under HSE06's, 3.03, so their edges may be other states than the real ones, or have other shapes.", "The conduction band may be cerium's 4f, which r²SCAN misplaces.", "The remaining notes are on the crystal's structure and ground state.", "The magnetic order is undecided, since the lowest states are too close to rank with confidence."], "on_the_method": {"known_error": "We have no test on magnets or on bands as narrow as its holes', whose masses depend strongly on the functional and the U, and whose real carriers often hop as small polarons."}}, "run_times": {"this_property": ["r²SCAN+U single point with band energies, 6 runs (34 atoms, 120 k-points, spin-polarised): from 3.2 min (bands at 39 k-points) to 7.8 min (bands at 320 k-points) on 16 vCPUs (AMD EPYC), summing to 34 min.", "BoltzTraP2, band interpolation and Boltzmann transport (34 atoms, 16 bands, 497 irreducible k-points): 26 s on 4 vCPUs (Intel Xeon).", "Together these used 9.0 vCPU-hours."]}}